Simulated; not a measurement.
{"formula": "BaTe2F10", "space_group": "C2/c", "property": "lattice thermal conductivity", "of": {"temperature_K": 300}, "method": {"name": "the phonons' Boltzmann equation with three-phonon, four-phonon and isotope scattering, and wave-like tunnelling between branches, on forces from r²SCAN+rVV10", "program": "The DFT code, phono3py 4.13 and FourPhonon 1.3, with our own scripts for the force constants", "known_error": "Our test against measurement left out runs that failed such a check."}, "notes": ["The crystal is taken as perfectly ordered, and any mixing of its elements on one kind of site, as in a solid solution, would usually lower the conductivity, and greatly if their masses differ widely.", "An element's sites are numbered in the order in which the structure lists them.", "Wavevectors q are in the reciprocal axes of the conventional cell.", "The values leave out spin–orbit coupling.", "The remaining notes are on the crystal's structure and ground state.", "The gap of a halide in r²SCAN+rVV10 is typically 25 to 35% too narrow, by our tests."], "caution": "Some of these results are doubtful; see the notes after them.", "structure": {"cell": {"a": 17.112, "b": 4.816, "c": 9.992, "beta": 111.54}, "sites": [["Ba", "4e", 0, 0.04, 0.25], ["Te", "8f", 0.1606, 0.452, 0.5642], ["F", "8f", 0.061, 0.2538, 0.555], ["F", "8f", 0.0737, 0.4389, 0.8695], ["F", "8f", 0.1094, 0.2747, 0.1522], ["F", "8f", 0.1676, 0.0968, 0.4625], ["F", "8f", 0.2024, 0.2612, 0.7485]], "relaxed_in": "r²SCAN+rVV10", "starting_structure": "a calculated one from the Materials Project"}, "values": {"conductivity_W_per_m_K": null}, "ground_state": {"method": "r²SCAN+rVV10", "program": "dft", "energy_above_hull_meV_per_atom": 0, "magnetic_order": "none"}, "notes_on_the_results": {"notes": ["The conductivity isn't settled, since much of the heat would pass by tunnelling between modes, which this method overestimates in a crystal of weakly bound layers, chains or molecules.", "The solution itself came to 0.83 W/(m K), as a mean over directions. That and the figures below may be far off, and count as no values. The force constants were fitted to the forces in 70 randomly displaced supercells, with Born charges found by perturbation theory with r²SCAN.", "By direction, the solution came to 0.77 W/(m K) along a, 0.86 along b and 0.82 along c, and its principal values are 0.75, 0.86 and 0.88. The lowest lies 22° from a. The lowest isn't settled, since much of it is tunnelling between modes, which this method overestimates across weakly bound layers or chains.", "The heat capacity is 2.40 MJ/(m³ K). In displacements as large as classical thermal motion's, the cubic forces are 18% of the harmonic ones. The strongest bonds set that figure, which says little of a loosely held atom. Over all the modes, most of which carry little heat, the phonons' widths are on average 5.5% of their frequencies. Four-phonon collisions make 20% of the scattering of those that carry the heat.", "Half of the heat is carried by phonons below 37 cm⁻¹, and nine tenths below 428, in a spectrum that reaches 627 and whose widest gap runs from 295 to 331. Half is carried by free paths of over 4.0 nm, in modes that hold 1.3% of the heat capacity. Half is carried by phonons that are faster than 1.6 km/s, and half by those that live longer than 2.6 ps. These medians follow whichever modes still carry the heat, so more scattering can raise them.", "By frequency, in steps of 100 cm⁻¹ from zero, the shares of the heat are 78, 6, 3, 1, 5 and 5%, with 1% above 600. By branch, counted from the lowest at each wavevector, the first 6 carry 21, 21, 15, 6, 3 and 2%, and the other 72 together 32%.", "These are the 8 modes with the largest shares of the heat on this mesh of 270 wavevectors, each with its number of equivalent wavevectors, its frequency, speed and lifetime, and their joint share: branch 1 at q = (0, 0, 1/5), ×2, 13 cm⁻¹, 2.4 km/s, 18 ps, 2.8%; branch 3 at q = (0, 0, 1/5), ×2, 21 cm⁻¹, 3.0 km/s, 11 ps, 2.6%; branch 3 at q = (0, 1/9, 0), ×2, 28 cm⁻¹, 3.5 km/s, 6.5 ps, 2.5%; branch 3 at q = (1/3, 0, 0), ×2, 23 cm⁻¹, 3.1 km/s, 8.6 ps, 2.2%; branch 2 at q = (1/3, 0, 0), ×2, 15 cm⁻¹, 2.1 km/s, 18 ps, 2.1%; branch 3 at q = (1/3, 0, −1/5), ×2, 27 cm⁻¹, 3.1 km/s, 6.4 ps, 1.8%; branch 2 at q = (0, 0, 1/5), ×2, 16 cm⁻¹, 2.2 km/s, 12 ps, 1.6%; branch 2 at q = (1/3, 1/9, 0), ×4, 21 cm⁻¹, 2.0 km/s, 7.9 ps, 1.5%. The modes nearest Γ also stand for the longer waves that the mesh misses, so their shares, and those of the lowest frequencies, depend on the mesh. The four-phonon rates are sampled at random, so the lifetime and share of a mode that is scattered mostly that way can be far off.", "It would be 18% higher without four-phonon scattering, the same with one isotope of each element, and the same by relaxation times, which treat every collision as resisting the flow. Tunnelling between modes gives 38% of it, or 0.31 W/(m K), which is left out of the shares of the heat above. Our own correction for the longest sound waves, which phono3py's mesh samples poorly, gives 8% of the conductivity. In grains of 100 nm, whose walls scatter every phonon, it is 0.78 W/(m K), or 94% as much. Of the heat in those grains, tunnelling aside, half is carried below 42 cm⁻¹ and nine tenths below 435, and the lowest three branches carry 52%. Tunnelling isn't calculated again for the mean values without four-phonon scattering, with one isotope of each element and in grains, but is held at 0.31 W/(m K).", "By the fitted force constants, the lowest optical mode at Γ is 32 cm⁻¹, with 44% of its kinetic energy on Te, 30% on F (14% on F5) and 26% on Ba; and the lowest mode of the waves that double the cell, at q = (1, 0, 1/2), is 26 cm⁻¹, with 47% of its kinetic energy on Te, 31% on F and 22% on Ba. Under 40 cm⁻¹ the fit can be off by tens of cm⁻¹, and can hide a weak instability.", "At 300 K its phonons are strongly damped. Heat then also shifts their frequencies, which is left out, and can change the value by a third or more.", "A separate calculation of its harmonic spectrum, by frozen waves, found no imaginary mode at its own wavevectors."]}, "run_times": {"this_property": ["Drawing of randomly displaced supercells: 3 s on 4 vCPUs (AMD EPYC).", "r²SCAN+rVV10 single point, 74 runs: from 9 s (78 atoms, 4 k-points) to 59 s (130 atoms, 2×2×2 k-mesh) on 16 vCPUs (AMD EPYC), summing to 25 min.", "r²SCAN DFPT permittivity and Born charges with their ground state (26 atoms, 30 k-points, further k-points of its own for the field's response): 19 s on 16 vCPUs (AMD EPYC).", "phono3py and FourPhonon, phonon Boltzmann transport with three-phonon scattering and randomly sampled four-phonon processes, after a fit of force constants to given forces (26 atoms, 270 three-phonon q-points): 9.7 min on 16 vCPUs (AMD EPYC).", "Together these used 9.5 vCPU-hours."]}}